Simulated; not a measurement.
{"formula": "KH3F4", "space_group": "R-3c", "property": "electronic permittivity and Born charges", "method": {"name": "HSE06 perturbation theory, with the ions held, on the structure from r²SCAN", "program": "dft", "known_error": "In our tests of HSE06 on 19 crystals without moments, the electronic permittivity was typically 2% from the measured one, and at worst 35% too low, but no tested crystal was molecular or hydrogen-bonded."}, "notes": ["The indices and the reflectance, at normal incidence, hold well below the gap and above the vibrations, and the polarisability is by Clausius and Mossotti's relation. A single permittivity is a mean over directions, and the single index and the reflectance follow from the mean electronic permittivity. The principal indices are listed lowest first, and the birefringence is their spread.", "Tensors have x along a and y in the plane of a and b, and a Born tensor is that of the atom at its site's listed position, with a row for each direction of the field. An element's sites are numbered in the structure's order.", "The structure's stability wasn't tested in HSE06.", "The remaining notes are on the crystal's structure and ground state.", "The gap of a halide in r²SCAN is typically 25 to 35% too narrow, by our tests."], "structure": {"cell": {"a": 7.437, "c": 11.509}, "sites": [["K", "6b", 0, 0, 0], ["H", "18e", 0.1909, 0, 0.25], ["F", "6a", 0, 0, 0.25], ["F", "18e", 0.3226, 0, 0.25]], "relaxed_in": "r²SCAN", "starting_structure": "a measured one from the Crystallography Open Database"}, "values": {"electronic_permittivity": 1.75, "refractive_index": 1.32, "principal_refractive_indices": [1.29, 1.338, 1.338], "birefringence": 0.048, "reflectance_below_the_gap": 0.019, "electronic_polarisability_Å3_per_formula_unit": 4.37, "electronic_permittivity_tensor": [[1.79, 0, 0], [0, 1.79, 0], [0, 0, 1.66]], "born_charges_e": [{"site": "K", "mean": 1.16, "tensor": [[1.17, 0.04, 0], [-0.04, 1.17, 0], [0, 0, 1.14]]}, {"site": "H", "mean": 0.8, "tensor": [[1.6, 0, 0], [0, 0.39, 0], [0, -0.01, 0.41]]}, {"site": "F1", "mean": -1.15, "tensor": [[-1.38, 0, 0], [0, -1.38, 0], [0, 0, -0.7]]}, {"site": "F2", "mean": -0.8, "tensor": [[-1.2, 0, 0], [0, -0.64, -0.04], [0, -0.03, -0.55]]}]}, "ground_state": {"method": "r²SCAN", "program": "dft", "energy_above_hull_meV_per_atom": 0, "magnetic_order": "none"}, "run_times": {"this_property": ["HSE06 single point (16 atoms, 3×3×3 k-mesh): 9 s on 16 vCPUs (AMD EPYC).", "HSE06 DFPT permittivity and Born charges with their ground state (16 atoms, 3×3×3 k-mesh, further k-points of its own for the field's response): 28 s on 16 vCPUs (AMD EPYC).", "Together these used 9.9 vCPU-minutes."]}}